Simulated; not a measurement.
{"formula": "ScTiTe4", "space_group": "P2/m", "property": "relaxed structure and formation energy", "method": {"name": "r²SCAN+rVV10", "program": "dft", "known_error": "On layered crystals in our tests, it missed measured formation enthalpies by 0.08 eV per atom and volumes by 1.9% on average. Its competing phases and elements may have used any of our builds. Put on one zero, their energies agreed within 0.13 meV per atom in nine of ten, but about one magnetic run in fifty ended in another state."}, "notes": ["A learned potential took the relaxation's first steps, and DFT finished it. No distortion of lower symmetry was looked for, except any that an order of spins or orbitals brings, so the crystal may be unstable against one.", "The values with spin–orbit coupling rest on a further run, with no atom moved. All the others leave it out.", "The hull is built from a list of measured and predicted phases of these elements, in the same method. Most of those were relaxed by a learned potential and then loosely by DFT, which in a few left the potential's cell as it was.", "In our tests the cohesive energies of 22 transition metals missed by 0.4 eV per atom on average, and a compound carries its elements' errors in proportion.", "The states at the Fermi level are averaged over about 0.1 eV.", "A label such as Te1 counts that element's sites, in the structure's order.", "The formation energy is relative to hcp Sc (ferromagnetic in r²SCAN+rVV10, unlike the real metal; the moments lower that metal by about 40 meV per Sc atom), ω-Ti (lower in r²SCAN+rVV10 than its usual form) and trigonal Te.", "Our list of phases has no other structure of this formula, so none was compared."], "values": {"formation_energy_eV_per_atom": -0.962, "energy_above_hull_meV_per_atom": 53, "cohesive_energy_eV_per_atom": 4.15, "band_gap_eV": 0.0, "states_at_fermi_level_per_eV_per_atom": 0.33, "unenhanced_sommerfeld_coefficient_mJ_per_K2_per_mol_of_atoms": 0.78, "density_g_per_cm3": 5.81, "volume_Å3_per_atom": 28.72, "magnetic_order": "none", "formation_energy_with_spin_orbit_eV_per_atom": -0.968, "band_gap_with_spin_orbit_eV": 0.0, "states_at_fermi_level_with_spin_orbit_per_eV_per_atom": 0.31, "dimensions_of_bonding": 2, "is_polar": false, "nearest_neighbours_Å": {"Ti–Te": 2.78, "Sc–Te": 2.87}, "neighbours": {"Sc": "6 Te (4 at 2.87 and 2 at 2.88 Å) [ScTe₆ octahedron, angles 85 to 95°]", "Ti": "6 Te at 2.78 Å [TiTe₆ octahedron, angles 85 to 95°]", "Te1": "2 Ti at 2.78 Å and 1 Sc at 2.88 Å", "Te2": "1 Ti at 2.78 Å and 2 Sc at 2.87 Å"}, "shortest_distances_of_other_pairs_Å": {"Sc–Sc": 3.87, "Ti–Ti": 3.87, "Sc–Ti": 3.91}, "lowest_mixture_of_other_formulas": [{"formula": "TiTe2", "space_group": "P-3m1", "share_of_atoms": 0.5, "formation_energy_eV_per_atom": -0.83, "structure_is_from": "the Materials Project"}, {"formula": "Sc2Te3", "space_group": "Fddd", "share_of_atoms": 0.417, "formation_energy_eV_per_atom": -1.442, "structure_is_from": "the Materials Project"}, {"formula": "Te", "share_of_atoms": 0.083}], "energy_above_that_mixture_meV_per_atom": 53}, "structure": {"cell": {"a": 6.55, "b": 3.873, "c": 6.793, "beta": 90.14}, "sites": [["Sc", "1a", 0, 0, 0], ["Ti", "1f", 0, 0.5, 0.5], ["Te", "2m", 0.257, 0, 0.3441], ["Te", "2n", 0.2646, 0.5, 0.8199]], "relaxed_in": "r²SCAN+rVV10", "before_relaxation": {"source": "a calculated one from the Alexandria database", "space_group": "P2/m", "cell": {"a": 6.721, "b": 3.867, "c": 6.78, "beta": 90.49}, "sites": [["Sc", "1a", 0, 0, 0], ["Ti", "1f", 0, 0.5, 0.5], ["Te", "2m", 0.2554, 0, 0.346], ["Te", "2n", 0.2624, 0.5, 0.8209]]}}, "notes_on_the_results": {"notes": ["Through its 6 Te, Sc shares edges with 2 Sc and 4 Ti. Through its 6 Te, Ti shares edges with 4 Sc and 2 Ti.", "The strongest bonds, judged by their lengths, form layers, and the shortest contact between those is Te–Te at 3.82 Å.", "No lower state came from starting with parallel or opposed spins."]}, "run_times": {"relaxation_and_ground_state": ["The learned potential PET-MAD, first guess at the structure, which DFT may not use (6 atoms): 11 s on 4 vCPUs (AMD EPYC).", "r²SCAN+rVV10 single point, 6 runs (6 atoms): from 9 s (180 k-points, light settings) to 15 s (180 k-points, spin-polarised, light settings) on 4 vCPUs (AMD EPYC), summing to 74 s.", "r²SCAN+rVV10 single point, 4 runs (12 atoms, 96 k-points, spin-polarised, light settings): 12 to 14 s each on 16 vCPUs (AMD EPYC), summing to 52 s.", "r²SCAN+rVV10 relaxation, 2 runs (6 atoms): 15 s (216 k-points, 7 steps) and 19 s (512 k-points, 6 steps) on 16 vCPUs (AMD EPYC).", "r²SCAN+rVV10 single point with band energies (6 atoms, 240 k-points, bands at 361 k-points): 7 s on 16 vCPUs (AMD EPYC).", "r²SCAN+rVV10 single point with density of states (6 atoms, 108 k-points, 864-point k-mesh for the density of states): 8 s on 16 vCPUs (AMD EPYC).", "r²SCAN+rVV10+SOC single point with density of states (6 atoms, 108 k-points, 864-point k-mesh for the density of states): 21 s on 16 vCPUs (AMD EPYC).", "Together these used 38 vCPU-minutes."]}}